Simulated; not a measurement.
{"formula": "Ba2SrTe3", "space_group": "Immm", "property": "effective masses", "method": {"name": "r²SCAN+rVV10 without spin–orbit coupling or phonons, as the bare bands' conductivity masses, averaged over each edge's carriers at 300 K", "program": "The DFT code and BoltzTraP2 26.3.1", "known_error": "In our tests against HSE06 with spin–orbit coupling, r²SCAN's mean masses were 8% off for the electrons of 12 semiconductors and 13% off for the holes of nine, which were mostly too light."}, "notes": ["A carrier's mass is the harmonic mean over directions.", "The distance to the next band is the least at one k-point, among the states within 0.1 eV of the edge.", "Spin–orbit coupling on its heavy atoms can change the masses markedly.", "Coordinates of k are in the reciprocal axes of the conventional cell.", "The remaining notes are on the crystal's structure and ground state.", "The gap in r²SCAN+rVV10 is typically 20 to 30% too narrow, by our tests.", "With spin–orbit coupling a gap in r²SCAN+rVV10 is usually too narrow, so it needn't be nearer the real one than the gap without."], "values": {"electron_mass_mₑ": 0.38, "electron_masses_by_direction_mₑ": {"along a": 0.37, "along c": 0.38, "along b": 0.4}, "electron_density_of_states_mass_mₑ": 0.89, "effective_density_of_conduction_states_at_300_K_per_cm3": 2.1e+19, "conduction_bottom_at": "zone-boundary point k = (0, 0, 1)", "distance_to_the_next_conduction_band_eV": 0.43, "hole_mass_mₑ": 0.67, "hole_masses_by_direction_mₑ": {"along b": 0.62, "along a": 0.69, "along c": 0.7}, "hole_density_of_states_mass_mₑ": 1.4, "effective_density_of_valence_states_at_300_K_per_cm3": 4e+19, "valence_top_at": "Γ", "distance_to_the_next_valence_band_eV": 0.0}, "structure": {"cell": {"a": 4.873, "b": 6.917, "c": 14.644}, "sites": [["Ba", "4i", 0, 0, 0.3322], ["Sr", "2a", 0, 0, 0], ["Te", "2d", 0.5, 0, 0.5], ["Te", "4j", 0.5, 0, 0.1593]], "relaxed_in": "r²SCAN+rVV10", "starting_structure": "a calculated one from the Alexandria database"}, "ground_state": {"method": "r²SCAN+rVV10", "program": "dft", "energy_above_hull_meV_per_atom": 11, "magnetic_order": "none"}, "notes_on_the_results": {"notes": ["Two bands meet at the valence top, to within 5 meV."]}, "run_times": {"this_property": ["r²SCAN+rVV10 single point with band energies (6 atoms, 48 k-points, bands at 42 k-points): 14 s on 4 vCPUs (AMD EPYC).", "r²SCAN+rVV10 single point with band energies, 5 runs (6 atoms, 48 k-points): from 8 s (bands at 250 k-points) to 13 s (bands at 320 k-points) on 16 vCPUs (AMD EPYC), summing to 55 s.", "BoltzTraP2, band interpolation and Boltzmann transport (6 atoms, 6 bands, 701 irreducible k-points): 20 s on 4 vCPUs (AMD EPYC).", "Together these used 17 vCPU-minutes."]}}